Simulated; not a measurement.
{"material": "amorphous Ta₀.₇Ga₀.₃O₂.₂ on 4H-SiC", "family": "amorphous insulators on GaN and silicon carbide", "design": {"channel": "4H-SiC", "host": "Ta", "guest": "Ga", "share": 0.3, "nitrogen": 0}, "what": "one periodic stack of amorphous Ta₀.₇Ga₀.₃O₂.₂ and 4H-SiC(0001), with two interfaces", "formula": "Ga9Ta21C120H24O78Si120", "method": "Quenched from the melt with the learned potential PET-MAD, and partly relaxed in r²SCAN with the channel's inner planes held. The barriers use this stack's line-up, HSE06 edges for the channel, and dielectric-dependent PBE0 edges for the vibrating glass. The channel is two mirrored halves, whose backs are capped with hydrogen and face each other across a gap.", "check_against_measurements": {"summary": "Barriers for holes were compared with 18 photoemission values from three groups, mostly of simple oxides on GaN. A change of insulator within one group's values was 0.63 eV off, against 1.03 eV for predicting no change, but among the metal oxides alone it was hardly better than predicting no change. Barriers for electrons failed the same check (1.6 eV off, no better than no change), and oxynitrides, the interface's own dipole and the other properties are unchecked.", "properties": {"barrier for holes": {"bar": "missed, with an error in a change of 0.63 eV, where 0.5 was allowed and predicting no change gives 1.03", "least_change_taken_as_resolved": "0.65 eV"}}, "failed": {"barrier for electrons": "an error in a change of 1.63 eV, against a bar of 0.50 and 1.60 for predicting no change"}}, "known_limit": "Against 12 measured cases on GaN and SiC, ten of this method's conduction edges were within about 0.8 eV, as often high as low. MgO's was about 3 eV too low, and that of an oxide of Al and Ti 1.5 eV too high. So a change in the barrier for electrons between insulators was no better than predicting none.", "caveats": ["By our own rule, a cell is partly crystallised if its cations' strongest Bragg peak is over half a perfect crystal's. Glassy ones have 0.15 to 0.4 of it, and some lie between.", "The hybrid's gaps of these glasses can miss those of real films by about 2 eV either way. Silica's is 9.9 eV against a measured 8.9 (Afanas'ev and Stesmans, 2000), and MgO's barriers on GaN are 2.3 eV for holes and 0.1 for electrons, against a measured 1.2 and 2.8 (Supardan and colleagues, 2019)."], "quench_ps": 14.1, "partly_crystallised": false, "strongest_bragg_peak_of_the_cations": 0.252, "barriers_ev": {"electrons": 1.11, "holes": 1.807}, "r2scan_gap_at_one_k_point_ev": 2.402, "largest_force_left_ev_angstrom": 0.045, "structure_from_learned_potential": {"lattice_angstrom": [[9.228, 5.328, 0.0], [-9.228, 5.328, 0.0], [0.0, 0.0, 45.724]], "sites_fractional": [["Si", 0.9963, 0.5067, 0.6015], ["Si", 0.1738, 0.8417, 0.6003], ["Si", 0.0016, 0.0044, 0.5992], ["Si", 0.166, 0.3362, 0.5989], ["Si", 0.3288, 0.6664, 0.5985], ["Si", 0.3328, 0.172, 0.5978], ["Si", 0.4994, 0.5041, 0.597], ["Si", 0.6633, 0.8346, 0.5985], ["Si", 0.5028, 0.0088, 0.6011], ["Si", 0.6645, 0.3366, 0.5978], ["Si", 0.8315, 0.6722, 0.6], ["Si", 0.8324, 0.1695, 0.5993], ["C", 0.1641, 0.6696, 0.5862], ["C", 0.3371, 0.0073, 0.5855], ["C", 0.1657, 0.1704, 0.5849], ["C", 0.3319, 0.5019, 0.5848], ["C", 0.4967, 0.8372, 0.5866], ["C", 0.4992, 0.3372, 0.5845], ["C", 0.6663, 0.6699, 0.5846], ["C", 0.833, 0.0016, 0.5859], ["C", 0.6672, 0.1711, 0.5852], ["C", 0.8316, 0.5048, 0.5863], ["C", 0.0016, 0.8364, 0.5868], ["C", 0.0002, 0.3395, 0.5868], ["Si", 0.1657, 0.6669, 0.5447], ["Si", 0.3343, 0.0011, 0.5444], ["Si", 0.1662, 0.1671, 0.5439], ["Si", 0.3328, 0.5001, 0.5438], ["Si", 0.4991, 0.8343, 0.5447], ["Si", 0.4999, 0.3337, 0.5436], ["Si", 0.6669, 0.6672, 0.5438], ["Si", 0.8333, 0.0001, 0.5445], ["Si", 0.6664, 0.1671, 0.5443], ["Si", 0.8334, 0.501, 0.5446], ["Si", 0.0002, 0.8337, 0.5449], ["Si", 0.0001, 0.3349, 0.5449], ["C", 0.1667, 0.5, 0.5306], ["C", 0.3333, 0.8333, 0.5306], ["C", 0.1667, 1.0, 0.5306], ["C", 0.3333, 0.3333, 0.5306], ["C", 0.5, 0.6667, 0.5306], ["C", 0.5, 0.1667, 0.5306], ["C", 0.6667, 0.5, 0.5306], ["C", 0.8333, 0.8333, 0.5306], ["C", 0.6667, 1.0, 0.5306], ["C", 0.8333, 0.3333, 0.5306], ["C", 0.0, 0.6667, 0.5306], ["C", 0.0, 0.1667, 0.5306], ["Si", 0.1667, 0.5, 0.4892], ["Si", 0.3333, 0.8333, 0.4892], ["Si", 0.1667, 1.0, 0.4892], ["Si", 0.3333, 0.3333, 0.4892], ["Si", 0.5, 0.6667, 0.4892], ["Si", 0.5, 0.1667, 0.4892], ["Si", 0.6667, 0.5, 0.4892], ["Si", 0.8333, 0.8333, 0.4892], ["Si", 0.6667, 1.0, 0.4892], ["Si", 0.8333, 0.3333, 0.4892], ["Si", 0.0, 0.6667, 0.4892], ["Si", 0.0, 0.1667, 0.4892], ["C", 0.1667, 0.6667, 0.4754], ["C", 0.3333, 0.0, 0.4754], ["C", 0.1667, 0.1667, 0.4754], ["C", 0.3333, 0.5, 0.4754], ["C", 0.5, 0.8333, 0.4754], ["C", 0.5, 0.3333, 0.4754], ["C", 0.6667, 0.6667, 0.4754], ["C", 0.8333, 0.0, 0.4754], ["C", 0.6667, 0.1667, 0.4754], ["C", 0.8333, 0.5, 0.4754], ["C", 0.0, 0.8333, 0.4754], ["C", 0.0, 0.3333, 0.4754], ["Si", 0.1667, 0.6667, 0.4341], ["Si", 0.3333, 0.0, 0.4341], ["Si", 0.1667, 0.1667, 0.4341], ["Si", 0.3333, 0.5, 0.4341], ["Si", 0.5, 0.8333, 0.4341], ["Si", 0.5, 0.3333, 0.4341], ["Si", 0.6667, 0.6667, 0.4341], ["Si", 0.8333, 0.0, 0.4341], ["Si", 0.6667, 0.1667, 0.4341], ["Si", 0.8333, 0.5, 0.4341], ["Si", 0.0, 0.8333, 0.4341], ["Si", 0.0, 0.3333, 0.4341], ["C", 1.0, 0.5, 0.4205], ["C", 0.1667, 0.8333, 0.4205], ["C", 0.0, 0.0, 0.4205], ["C", 0.1667, 0.3333, 0.4205], ["C", 0.3333, 0.6667, 0.4205], ["C", 0.3333, 0.1667, 0.4205], ["C", 0.5, 0.5, 0.4205], ["C", 0.6667, 0.8333, 0.4205], ["C", 0.5, 1.0, 0.4205], ["C", 0.6667, 0.3333, 0.4205], ["C", 0.8333, 0.6667, 0.4205], ["C", 0.8333, 0.1667, 0.4205], ["Si", 1.0, 0.5, 0.3791], ["Si", 0.1667, 0.8333, 0.3791], ["Si", 0.0, 0.0, 0.3791], ["Si", 0.1667, 0.3333, 0.3791], ["Si", 0.3333, 0.6667, 0.3791], ["Si", 0.3333, 0.1667, 0.3791], ["Si", 0.5, 0.5, 0.3791], ["Si", 0.6667, 0.8333, 0.3791], ["Si", 0.5, 1.0, 0.3791], ["Si", 0.6667, 0.3333, 0.3791], ["Si", 0.8333, 0.6667, 0.3791], ["Si", 0.8333, 0.1667, 0.3791], ["C", 0.1667, 0.6667, 0.3653], ["C", 0.3333, 0.0, 0.3653], ["C", 0.1667, 0.1667, 0.3653], ["C", 0.3333, 0.5, 0.3653], ["C", 0.5, 0.8333, 0.3653], ["C", 0.5, 0.3333, 0.3653], ["C", 0.6667, 0.6667, 0.3653], ["C", 0.8333, 0.0, 0.3653], ["C", 0.6667, 0.1667, 0.3653], ["C", 0.8333, 0.5, 0.3653], ["C", 0.0, 0.8333, 0.3653], ["C", 0.0, 0.3333, 0.3653], ["H", 0.1667, 0.6667, 0.3419], ["H", 0.3333, 0.0, 0.3419], ["H", 0.1667, 0.1667, 0.3419], ["H", 0.3333, 0.5, 0.3419], ["H", 0.5, 0.8333, 0.3419], ["H", 0.5, 0.3333, 0.3419], ["H", 0.6667, 0.6667, 0.3419], ["H", 0.8333, 0.0, 0.3419], ["H", 0.6667, 0.1667, 0.3419], ["H", 0.8333, 0.5, 0.3419], ["H", 0.0, 0.8333, 0.3419], ["H", 0.0, 0.3333, 0.3419], ["Si", 0.0015, 0.5007, 0.9997], ["Si", 0.172, 0.8364, 0.9997], ["Si", 0.0012, 0.0048, 0.0016], ["Si", 0.1657, 0.3357, 0.0004], ["Si", 0.3328, 0.667, 0.9999], ["Si", 0.3321, 0.1696, 0.001], ["Si", 0.5009, 0.5037, 0.9985], ["Si", 0.6673, 0.8342, 0.9986], ["Si", 0.4997, 0.0035, 0.9993], ["Si", 0.6628, 0.3345, 0.0004], ["Si", 0.8383, 0.6756, 0.999], ["Si", 0.83, 0.1685, 0.9993], ["C", 0.1669, 0.6675, 0.0138], ["C", 0.3352, 0.0036, 0.0138], ["C", 0.167, 0.1709, 0.0145], ["C", 0.3343, 0.502, 0.0135], ["C", 0.5004, 0.8356, 0.0124], ["C", 0.4991, 0.3377, 0.0137], ["C", 0.667, 0.6685, 0.013], ["C", 0.8305, 0.0017, 0.0134], ["C", 0.6651, 0.1682, 0.0138], ["C", 0.834, 0.5032, 0.012], ["C", 0.0056, 0.8381, 0.0138], ["C", 0.9977, 0.3328, 0.0136], ["Si", 0.1666, 0.6667, 0.055], ["Si", 0.3337, 0.0005, 0.055], ["Si", 0.1668, 0.1675, 0.0554], ["Si", 0.3339, 0.5005, 0.0549], ["Si", 0.5003, 0.8337, 0.0545], ["Si", 0.4999, 0.3346, 0.055], ["Si", 0.6664, 0.6668, 0.0545], ["Si", 0.8322, 0.0001, 0.0549], ["Si", 0.6662, 0.1665, 0.055], ["Si", 0.8336, 0.5008, 0.0544], ["Si", 0.0012, 0.8339, 0.055], ["Si", 0.9993, 0.3329, 0.055], ["C", 0.1667, 0.5, 0.0687], ["C", 0.3333, 0.8333, 0.0687], ["C", 0.1667, 1.0, 0.0687], ["C", 0.3333, 0.3333, 0.0687], ["C", 0.5, 0.6667, 0.0687], ["C", 0.5, 0.1667, 0.0687], ["C", 0.6667, 0.5, 0.0687], ["C", 0.8333, 0.8333, 0.0687], ["C", 0.6667, 1.0, 0.0687], ["C", 0.8333, 0.3333, 0.0687], ["C", 0.0, 0.6667, 0.0687], ["C", 0.0, 0.1667, 0.0687], ["Si", 0.1667, 0.5, 0.1101], ["Si", 0.3333, 0.8333, 0.1101], ["Si", 0.1667, 1.0, 0.1101], ["Si", 0.3333, 0.3333, 0.1101], ["Si", 0.5, 0.6667, 0.1101], ["Si", 0.5, 0.1667, 0.1101], ["Si", 0.6667, 0.5, 0.1101], ["Si", 0.8333, 0.8333, 0.1101], ["Si", 0.6667, 1.0, 0.1101], ["Si", 0.8333, 0.3333, 0.1101], ["Si", 0.0, 0.6667, 0.1101], ["Si", 0.0, 0.1667, 0.1101], ["C", 0.1667, 0.6667, 0.1239], ["C", 0.3333, 0.0, 0.1239], ["C", 0.1667, 0.1667, 0.1239], ["C", 0.3333, 0.5, 0.1239], ["C", 0.5, 0.8333, 0.1239], ["C", 0.5, 0.3333, 0.1239], ["C", 0.6667, 0.6667, 0.1239], ["C", 0.8333, 0.0, 0.1239], ["C", 0.6667, 0.1667, 0.1239], ["C", 0.8333, 0.5, 0.1239], ["C", 0.0, 0.8333, 0.1239], ["C", 0.0, 0.3333, 0.1239], ["Si", 0.1667, 0.6667, 0.1652], ["Si", 0.3333, 0.0, 0.1652], ["Si", 0.1667, 0.1667, 0.1652], ["Si", 0.3333, 0.5, 0.1652], ["Si", 0.5, 0.8333, 0.1652], ["Si", 0.5, 0.3333, 0.1652], ["Si", 0.6667, 0.6667, 0.1652], ["Si", 0.8333, 0.0, 0.1652], ["Si", 0.6667, 0.1667, 0.1652], ["Si", 0.8333, 0.5, 0.1652], ["Si", 0.0, 0.8333, 0.1652], ["Si", 0.0, 0.3333, 0.1652], ["C", 1.0, 0.5, 0.1789], ["C", 0.1667, 0.8333, 0.1789], ["C", 0.0, 0.0, 0.1789], ["C", 0.1667, 0.3333, 0.1789], ["C", 0.3333, 0.6667, 0.1789], ["C", 0.3333, 0.1667, 0.1789], ["C", 0.5, 0.5, 0.1789], ["C", 0.6667, 0.8333, 0.1789], ["C", 0.5, 1.0, 0.1789], ["C", 0.6667, 0.3333, 0.1789], ["C", 0.8333, 0.6667, 0.1789], ["C", 0.8333, 0.1667, 0.1789], ["Si", 1.0, 0.5, 0.2203], ["Si", 0.1667, 0.8333, 0.2203], ["Si", 0.0, 0.0, 0.2203], ["Si", 0.1667, 0.3333, 0.2203], ["Si", 0.3333, 0.6667, 0.2203], ["Si", 0.3333, 0.1667, 0.2203], ["Si", 0.5, 0.5, 0.2203], ["Si", 0.6667, 0.8333, 0.2203], ["Si", 0.5, 1.0, 0.2203], ["Si", 0.6667, 0.3333, 0.2203], ["Si", 0.8333, 0.6667, 0.2203], ["Si", 0.8333, 0.1667, 0.2203], ["C", 0.1667, 0.6667, 0.2341], ["C", 0.3333, 0.0, 0.2341], ["C", 0.1667, 0.1667, 0.2341], ["C", 0.3333, 0.5, 0.2341], ["C", 0.5, 0.8333, 0.2341], ["C", 0.5, 0.3333, 0.2341], ["C", 0.6667, 0.6667, 0.2341], ["C", 0.8333, 0.0, 0.2341], ["C", 0.6667, 0.1667, 0.2341], ["C", 0.8333, 0.5, 0.2341], ["C", 0.0, 0.8333, 0.2341], ["C", 0.0, 0.3333, 0.2341], ["H", 0.1667, 0.6667, 0.2575], ["H", 0.3333, 0.0, 0.2575], ["H", 0.1667, 0.1667, 0.2575], ["H", 0.3333, 0.5, 0.2575], ["H", 0.5, 0.8333, 0.2575], ["H", 0.5, 0.3333, 0.2575], ["H", 0.6667, 0.6667, 0.2575], ["H", 0.8333, 0.0, 0.2575], ["H", 0.6667, 0.1667, 0.2575], ["H", 0.8333, 0.5, 0.2575], ["H", 0.0, 0.8333, 0.2575], ["H", 0.0, 0.3333, 0.2575], ["O", 0.6452, 0.8731, 0.8561], ["O", 0.0212, 0.8619, 0.9203], ["O", 0.854, 0.1785, 0.8693], ["Ga", 0.8789, 0.1895, 0.7034], ["Ta", 0.517, 0.0659, 0.8031], ["Ta", 0.149, 0.1424, 0.6651], ["O", 0.4742, 0.0381, 0.7501], ["O", 0.0233, 0.1589, 0.6897], ["Ga", 0.4405, 0.3323, 0.7798], ["Ga", 0.6555, 0.0372, 0.8705], ["Ta", 0.6748, 0.6899, 0.6616], ["O", 0.3955, 0.2613, 0.7401], ["O", 0.3309, 0.6646, 0.9637], ["O", 0.1821, 0.1952, 0.9114], ["O", 0.4999, 0.5031, 0.6335], ["O", 0.6097, 0.0775, 0.9068], ["O", 0.8867, 0.0155, 0.9105], ["O", 0.3092, 0.6345, 0.634], ["O", 0.6382, 0.9776, 0.7863], ["Ta", 0.5025, 0.338, 0.6603], ["Ta", 0.2046, 0.4122, 0.8182], ["O", 0.5379, 0.8067, 0.7376], ["O", 0.8419, 0.3153, 0.6815], ["Ga", 0.5772, 0.8512, 0.6973], ["Ga", 0.8966, 0.3674, 0.8796], ["Ta", 0.9771, 0.5325, 0.6798], ["O", 0.8261, 0.1652, 0.6341], ["O", 0.6742, 0.828, 0.9623], ["O", 0.0625, 0.7527, 0.8697], ["O", 0.8117, 0.1734, 0.9629], ["O", 0.8074, 0.3621, 0.9142], ["O", 0.4053, 0.8806, 0.6958], ["Ta", 0.6874, 0.8286, 0.7686], ["Ta", 0.0304, 0.1673, 0.8849], ["Ta", 0.3493, 0.3106, 0.9354], ["O", 0.1765, 0.337, 0.6353], ["O", 0.5177, 0.1982, 0.6837], ["O", 0.7612, 0.7237, 0.7469], ["Ta", 0.2917, 0.5045, 0.664], ["Ga", 0.3821, 0.8482, 0.7367], ["O", 0.4983, 0.0044, 0.9626], ["O", 0.853, 0.7089, 0.9646], ["O", 0.2044, 0.8401, 0.9644], ["O", 0.2007, 0.8607, 0.6345], ["O", 0.0257, 0.7494, 0.8133], ["O", 0.3144, 0.9582, 0.9058], ["O", 0.1405, 0.3025, 0.8534], ["O", 0.7151, 0.7074, 0.9176], ["O", 0.6283, 0.728, 0.8026], ["Ta", 0.5109, 0.1958, 0.7264], ["O", 0.0186, 0.4933, 0.964], ["O", 0.0022, 0.2757, 0.8021], ["O", 0.6527, 0.8139, 0.6338], ["O", 0.1963, 0.6645, 0.9184], ["O", 0.1404, 0.4863, 0.686], ["O", 0.8879, 0.2344, 0.7415], ["Ta", 0.1344, 0.9209, 0.8883], ["O", 0.486, 0.8086, 0.9191], ["O", 0.0476, 0.3609, 0.9047], ["O", 0.5528, 0.0706, 0.8425], ["O", 0.3278, 0.1771, 0.9655], ["O", 0.6249, 0.4761, 0.7745], ["O", 0.4942, 0.5023, 0.9618], ["O", 0.3264, 0.4828, 0.9219], ["Ta", 0.3408, 0.8481, 0.9353], ["O", 0.5165, 0.0267, 0.6368], ["O", 0.7456, 0.8246, 0.6899], ["O", 0.1689, 0.3469, 0.9645], ["Ta", 0.5235, 0.6579, 0.9255], ["O", 0.8669, 0.9972, 0.7707], ["O", 0.9906, 0.0109, 0.9666], ["O", 0.9426, 0.5906, 0.7681], ["O", 0.6449, 0.3336, 0.6341], ["O", 0.6213, 0.5039, 0.6813], ["Ta", 0.7829, 0.5534, 0.748], ["O", 0.2027, 0.7419, 0.7492], ["O", 0.1672, 0.563, 0.8045], ["O", 0.8636, 0.5633, 0.7071], ["O", 0.6919, 0.0482, 0.6913], ["O", 0.815, 0.6791, 0.636], ["O", 0.3263, 0.3403, 0.6774], ["O", 0.3902, 0.5555, 0.8329], ["Ta", 0.1472, 0.7143, 0.7899], ["O", 0.0237, 0.0241, 0.6348], ["O", 0.3362, 0.1941, 0.6339], ["O", 0.5111, 0.6185, 0.885], ["Ga", 0.2664, 0.8917, 0.672], ["O", 0.2884, 0.3534, 0.7903], ["O", 0.7426, 0.6479, 0.8479], ["Ta", 0.8399, 0.1678, 0.7795], ["Ga", 0.9084, 0.6382, 0.8437], ["O", 0.6874, 0.3407, 0.7353], ["O", 0.3325, 0.8765, 0.7996], ["Ta", 0.5882, 0.6836, 0.8466], ["O", 0.644, 0.3158, 0.965], ["O", 0.7103, 0.2304, 0.7914], ["O", 0.4853, 0.3117, 0.9141], ["O", 0.8995, 0.4667, 0.849], ["O", 0.9808, 0.5193, 0.6371], ["O", 0.1163, 0.7204, 0.6839], ["O", 0.4326, 0.1809, 0.7994], ["Ga", 0.6843, 0.1529, 0.6587], ["Ta", 0.1511, 0.4867, 0.9364], ["O", 0.0706, 0.0281, 0.8657], ["Ta", 0.6902, 0.2094, 0.9375], ["Ta", 0.8617, 0.8672, 0.939], ["O", 0.2146, 0.0315, 0.6832], ["O", 0.4739, 0.6538, 0.6795]]}, "structure_after_r2scan": {"lattice_angstrom": [[9.228, 5.328, 0.0], [-9.228, 5.328, 0.0], [0.0, 0.0, 45.724]], "sites_fractional": [["Si", 0.9967, 0.5018, 0.6012], ["Si", 0.1738, 0.8387, 0.601], ["Si", 0.0018, 0.002, 0.5989], ["Si", 0.1668, 0.3332, 0.5989], ["Si", 0.3299, 0.6638, 0.5989], ["Si", 0.3336, 0.169, 0.5979], ["Si", 0.4997, 0.5015, 0.5974], ["Si", 0.6654, 0.8318, 0.5989], ["Si", 0.5034, 0.0046, 0.6012], ["Si", 0.6649, 0.3344, 0.5976], ["Si", 0.8341, 0.6688, 0.5989], ["Si", 0.8315, 0.1653, 0.5996], ["C", 0.1649, 0.6671, 0.5866], ["C", 0.3371, 0.0037, 0.5859], ["C", 0.1666, 0.1679, 0.5849], ["C", 0.3326, 0.4996, 0.5849], ["C", 0.4983, 0.8338, 0.5869], ["C", 0.4993, 0.3351, 0.5845], ["C", 0.6671, 0.667, 0.5848], ["C", 0.8332, 0.999, 0.5858], ["C", 0.6674, 0.1686, 0.5853], ["C", 0.833, 0.5016, 0.5859], ["C", 0.0029, 0.8347, 0.5867], ["C", 0.0001, 0.3353, 0.587], ["Si", 0.1659, 0.6666, 0.5449], ["Si", 0.3343, 0.0005, 0.5446], ["Si", 0.1665, 0.1668, 0.544], ["Si", 0.333, 0.4997, 0.5439], ["Si", 0.4994, 0.8336, 0.5448], ["Si", 0.4997, 0.3334, 0.5436], ["Si", 0.6669, 0.6667, 0.5439], ["Si", 0.8332, 0.9996, 0.5445], ["Si", 0.6664, 0.1666, 0.5443], ["Si", 0.8336, 0.5003, 0.5444], ["Si", 0.0007, 0.8335, 0.5448], ["Si", 0.0, 0.334, 0.5449], ["C", 0.1667, 0.5, 0.5306], ["C", 0.3333, 0.8333, 0.5306], ["C", 0.1667, 1.0, 0.5306], ["C", 0.3333, 0.3333, 0.5306], ["C", 0.5, 0.6667, 0.5306], ["C", 0.5, 0.1667, 0.5306], ["C", 0.6667, 0.5, 0.5306], ["C", 0.8333, 0.8333, 0.5306], ["C", 0.6667, 1.0, 0.5306], ["C", 0.8333, 0.3333, 0.5306], ["C", 0.0, 0.6667, 0.5306], ["C", 0.0, 0.1667, 0.5306], ["Si", 0.1667, 0.5, 0.4892], ["Si", 0.3333, 0.8333, 0.4892], ["Si", 0.1667, 1.0, 0.4892], ["Si", 0.3333, 0.3333, 0.4892], ["Si", 0.5, 0.6667, 0.4892], ["Si", 0.5, 0.1667, 0.4892], ["Si", 0.6667, 0.5, 0.4892], ["Si", 0.8333, 0.8333, 0.4892], ["Si", 0.6667, 1.0, 0.4892], ["Si", 0.8333, 0.3333, 0.4892], ["Si", 0.0, 0.6667, 0.4892], ["Si", 0.0, 0.1667, 0.4892], ["C", 0.1667, 0.6667, 0.4754], ["C", 0.3333, 0.0, 0.4754], ["C", 0.1667, 0.1667, 0.4754], ["C", 0.3333, 0.5, 0.4754], ["C", 0.5, 0.8333, 0.4754], ["C", 0.5, 0.3333, 0.4754], ["C", 0.6667, 0.6667, 0.4754], ["C", 0.8333, 0.0, 0.4754], ["C", 0.6667, 0.1667, 0.4754], ["C", 0.8333, 0.5, 0.4754], ["C", 0.0, 0.8333, 0.4754], ["C", 0.0, 0.3333, 0.4754], ["Si", 0.1667, 0.6667, 0.4341], ["Si", 0.3333, 0.0, 0.4341], ["Si", 0.1667, 0.1667, 0.4341], ["Si", 0.3333, 0.5, 0.4341], ["Si", 0.5, 0.8333, 0.4341], ["Si", 0.5, 0.3333, 0.4341], ["Si", 0.6667, 0.6667, 0.4341], ["Si", 0.8333, 0.0, 0.4341], ["Si", 0.6667, 0.1667, 0.4341], ["Si", 0.8333, 0.5, 0.4341], ["Si", 0.0, 0.8333, 0.4341], ["Si", 0.0, 0.3333, 0.4341], ["C", 1.0, 0.5, 0.4205], ["C", 0.1667, 0.8333, 0.4205], ["C", 0.0, 0.0, 0.4205], ["C", 0.1667, 0.3333, 0.4205], ["C", 0.3333, 0.6667, 0.4205], ["C", 0.3333, 0.1667, 0.4205], ["C", 0.5, 0.5, 0.4205], ["C", 0.6667, 0.8333, 0.4205], ["C", 0.5, 1.0, 0.4205], ["C", 0.6667, 0.3333, 0.4205], ["C", 0.8333, 0.6667, 0.4205], ["C", 0.8333, 0.1667, 0.4205], ["Si", 1.0, 0.5, 0.3791], ["Si", 0.1667, 0.8333, 0.3791], ["Si", 0.0, 0.0, 0.3791], ["Si", 0.1667, 0.3333, 0.3791], ["Si", 0.3333, 0.6667, 0.3791], ["Si", 0.3333, 0.1667, 0.3791], ["Si", 0.5, 0.5, 0.3791], ["Si", 0.6667, 0.8333, 0.3791], ["Si", 0.5, 1.0, 0.3791], ["Si", 0.6667, 0.3333, 0.3791], ["Si", 0.8333, 0.6667, 0.3791], ["Si", 0.8333, 0.1667, 0.3791], ["C", 0.1667, 0.6667, 0.3653], ["C", 0.3333, 0.0, 0.3653], ["C", 0.1667, 0.1667, 0.3653], ["C", 0.3333, 0.5, 0.3653], ["C", 0.5, 0.8333, 0.3653], ["C", 0.5, 0.3333, 0.3653], ["C", 0.6667, 0.6667, 0.3653], ["C", 0.8333, 0.0, 0.3653], ["C", 0.6667, 0.1667, 0.3653], ["C", 0.8333, 0.5, 0.3653], ["C", 0.0, 0.8333, 0.3653], ["C", 0.0, 0.3333, 0.3653], ["H", 0.1667, 0.6667, 0.3419], ["H", 0.3333, 0.0, 0.3419], ["H", 0.1667, 0.1667, 0.3419], ["H", 0.3333, 0.5, 0.3419], ["H", 0.5, 0.8333, 0.3419], ["H", 0.5, 0.3333, 0.3419], ["H", 0.6667, 0.6667, 0.3419], ["H", 0.8333, 0.0, 0.3419], ["H", 0.6667, 0.1667, 0.3419], ["H", 0.8333, 0.5, 0.3419], ["H", 0.0, 0.8333, 0.3419], ["H", 0.0, 0.3333, 0.3419], ["Si", 0.0019, 0.4964, 0.9998], ["Si", 0.1705, 0.8311, 1.0], ["Si", 0.9995, 0.0, 0.0016], ["Si", 0.1645, 0.3304, 0.0008], ["Si", 0.3333, 0.6628, 0.0003], ["Si", 0.3305, 0.1649, 0.0024], ["Si", 0.5004, 0.4975, 0.9993], ["Si", 0.6673, 0.8298, 0.9986], ["Si", 0.4986, 0.9997, 0.9993], ["Si", 0.6642, 0.332, 0.0012], ["Si", 0.8378, 0.669, 0.0002], ["Si", 0.8253, 0.1663, 0.9977], ["C", 0.167, 0.6636, 0.0138], ["C", 0.3336, 0.999, 0.0139], ["C", 0.1649, 0.1659, 0.0148], ["C", 0.3339, 0.4978, 0.0136], ["C", 0.5006, 0.8323, 0.0123], ["C", 0.4984, 0.333, 0.0143], ["C", 0.6666, 0.6642, 0.0132], ["C", 0.8298, 0.0, 0.0126], ["C", 0.6629, 0.1644, 0.014], ["C", 0.8353, 0.4997, 0.0128], ["C", 0.0046, 0.8343, 0.0141], ["C", 0.996, 0.3282, 0.0133], ["Si", 0.1664, 0.6659, 0.055], ["Si", 0.3335, 0.9997, 0.0552], ["Si", 0.166, 0.1666, 0.0556], ["Si", 0.3337, 0.4997, 0.055], ["Si", 0.5005, 0.8334, 0.0545], ["Si", 0.4997, 0.3338, 0.0553], ["Si", 0.6662, 0.666, 0.0547], ["Si", 0.832, 0.0003, 0.0544], ["Si", 0.6659, 0.1657, 0.055], ["Si", 0.8341, 0.5002, 0.0547], ["Si", 0.0013, 0.8334, 0.0551], ["Si", 0.9986, 0.3317, 0.0547], ["C", 0.1667, 0.5, 0.0687], ["C", 0.3333, 0.8333, 0.0687], ["C", 0.1667, 1.0, 0.0687], ["C", 0.3333, 0.3333, 0.0687], ["C", 0.5, 0.6667, 0.0687], ["C", 0.5, 0.1667, 0.0687], ["C", 0.6667, 0.5, 0.0687], ["C", 0.8333, 0.8333, 0.0687], ["C", 0.6667, 1.0, 0.0687], ["C", 0.8333, 0.3333, 0.0687], ["C", 0.0, 0.6667, 0.0687], ["C", 0.0, 0.1667, 0.0687], ["Si", 0.1667, 0.5, 0.1101], ["Si", 0.3333, 0.8333, 0.1101], ["Si", 0.1667, 1.0, 0.1101], ["Si", 0.3333, 0.3333, 0.1101], ["Si", 0.5, 0.6667, 0.1101], ["Si", 0.5, 0.1667, 0.1101], ["Si", 0.6667, 0.5, 0.1101], ["Si", 0.8333, 0.8333, 0.1101], ["Si", 0.6667, 1.0, 0.1101], ["Si", 0.8333, 0.3333, 0.1101], ["Si", 0.0, 0.6667, 0.1101], ["Si", 0.0, 0.1667, 0.1101], ["C", 0.1667, 0.6667, 0.1239], ["C", 0.3333, 0.0, 0.1239], ["C", 0.1667, 0.1667, 0.1239], ["C", 0.3333, 0.5, 0.1239], ["C", 0.5, 0.8333, 0.1239], ["C", 0.5, 0.3333, 0.1239], ["C", 0.6667, 0.6667, 0.1239], ["C", 0.8333, 0.0, 0.1239], ["C", 0.6667, 0.1667, 0.1239], ["C", 0.8333, 0.5, 0.1239], ["C", 0.0, 0.8333, 0.1239], ["C", 0.0, 0.3333, 0.1239], ["Si", 0.1667, 0.6667, 0.1652], ["Si", 0.3333, 0.0, 0.1652], ["Si", 0.1667, 0.1667, 0.1652], ["Si", 0.3333, 0.5, 0.1652], ["Si", 0.5, 0.8333, 0.1652], ["Si", 0.5, 0.3333, 0.1652], ["Si", 0.6667, 0.6667, 0.1652], ["Si", 0.8333, 0.0, 0.1652], ["Si", 0.6667, 0.1667, 0.1652], ["Si", 0.8333, 0.5, 0.1652], ["Si", 0.0, 0.8333, 0.1652], ["Si", 0.0, 0.3333, 0.1652], ["C", 1.0, 0.5, 0.1789], ["C", 0.1667, 0.8333, 0.1789], ["C", 0.0, 0.0, 0.1789], ["C", 0.1667, 0.3333, 0.1789], ["C", 0.3333, 0.6667, 0.1789], ["C", 0.3333, 0.1667, 0.1789], ["C", 0.5, 0.5, 0.1789], ["C", 0.6667, 0.8333, 0.1789], ["C", 0.5, 1.0, 0.1789], ["C", 0.6667, 0.3333, 0.1789], ["C", 0.8333, 0.6667, 0.1789], ["C", 0.8333, 0.1667, 0.1789], ["Si", 1.0, 0.5, 0.2203], ["Si", 0.1667, 0.8333, 0.2203], ["Si", 0.0, 0.0, 0.2203], ["Si", 0.1667, 0.3333, 0.2203], ["Si", 0.3333, 0.6667, 0.2203], ["Si", 0.3333, 0.1667, 0.2203], ["Si", 0.5, 0.5, 0.2203], ["Si", 0.6667, 0.8333, 0.2203], ["Si", 0.5, 1.0, 0.2203], ["Si", 0.6667, 0.3333, 0.2203], ["Si", 0.8333, 0.6667, 0.2203], ["Si", 0.8333, 0.1667, 0.2203], ["C", 0.1667, 0.6667, 0.2341], ["C", 0.3333, 0.0, 0.2341], ["C", 0.1667, 0.1667, 0.2341], ["C", 0.3333, 0.5, 0.2341], ["C", 0.5, 0.8333, 0.2341], ["C", 0.5, 0.3333, 0.2341], ["C", 0.6667, 0.6667, 0.2341], ["C", 0.8333, 0.0, 0.2341], ["C", 0.6667, 0.1667, 0.2341], ["C", 0.8333, 0.5, 0.2341], ["C", 0.0, 0.8333, 0.2341], ["C", 0.0, 0.3333, 0.2341], ["H", 0.1667, 0.6667, 0.2575], ["H", 0.3333, 0.0, 0.2575], ["H", 0.1667, 0.1667, 0.2575], ["H", 0.3333, 0.5, 0.2575], ["H", 0.5, 0.8333, 0.2575], ["H", 0.5, 0.3333, 0.2575], ["H", 0.6667, 0.6667, 0.2575], ["H", 0.8333, 0.0, 0.2575], ["H", 0.6667, 0.1667, 0.2575], ["H", 0.8333, 0.5, 0.2575], ["H", 0.0, 0.8333, 0.2575], ["H", 0.0, 0.3333, 0.2575], ["O", 0.66, 0.84, 0.8579], ["O", 0.0149, 0.831, 0.919], ["O", 0.8577, 0.1504, 0.8695], ["Ga", 0.875, 0.1698, 0.7055], ["Ta", 0.5166, 0.0139, 0.8043], ["Ta", 0.1472, 0.1412, 0.6644], ["O", 0.492, 0.0024, 0.7549], ["O", 0.021, 0.1481, 0.6902], ["Ga", 0.4379, 0.2719, 0.7796], ["Ga", 0.6598, 0.0016, 0.8722], ["Ta", 0.685, 0.6791, 0.6601], ["O", 0.3893, 0.1939, 0.7406], ["O", 0.3348, 0.6571, 0.9639], ["O", 0.1964, 0.1834, 0.9119], ["O", 0.4996, 0.5021, 0.6344], ["O", 0.6208, 0.067, 0.9064], ["O", 0.8932, 0.9981, 0.9112], ["O", 0.3139, 0.632, 0.6346], ["O", 0.6406, 0.9243, 0.7891], ["Ta", 0.5053, 0.3253, 0.6609], ["Ta", 0.2138, 0.3735, 0.8183], ["O", 0.5413, 0.7755, 0.738], ["O", 0.8479, 0.2939, 0.6822], ["Ga", 0.6117, 0.8318, 0.7008], ["Ga", 0.8958, 0.338, 0.8798], ["Ta", 0.9862, 0.5121, 0.6794], ["O", 0.8222, 0.1536, 0.6344], ["O", 0.6745, 0.8162, 0.9623], ["O", 0.0647, 0.7256, 0.868], ["O", 0.7961, 0.1735, 0.9621], ["O", 0.8072, 0.3566, 0.9126], ["O", 0.3929, 0.9207, 0.703], ["Ta", 0.6884, 0.7791, 0.7701], ["Ta", 0.0345, 0.1465, 0.8859], ["Ta", 0.3607, 0.2956, 0.9356], ["O", 0.1803, 0.3328, 0.6355], ["O", 0.5293, 0.1887, 0.682], ["O", 0.7488, 0.6665, 0.7469], ["Ta", 0.3067, 0.5025, 0.6636], ["Ga", 0.3852, 0.8193, 0.7387], ["O", 0.4913, 0.9956, 0.9625], ["O", 0.8543, 0.695, 0.9654], ["O", 0.2012, 0.8285, 0.9645], ["O", 0.1968, 0.8542, 0.6355], ["O", 0.0236, 0.7038, 0.8111], ["O", 0.3123, 0.9392, 0.9063], ["O", 0.1492, 0.2813, 0.8551], ["O", 0.7115, 0.692, 0.9187], ["O", 0.6375, 0.6797, 0.8041], ["Ta", 0.5039, 0.1319, 0.7248], ["O", 0.0224, 0.4871, 0.9642], ["O", 0.0084, 0.222, 0.8037], ["O", 0.6611, 0.8099, 0.6345], ["O", 0.1962, 0.648, 0.9186], ["O", 0.1535, 0.4757, 0.6864], ["O", 0.8836, 0.1856, 0.7443], ["Ta", 0.132, 0.891, 0.8874], ["O", 0.4862, 0.7954, 0.9185], ["O", 0.0445, 0.3365, 0.9061], ["O", 0.542, 0.0106, 0.8441], ["O", 0.322, 0.1694, 0.9667], ["O", 0.6221, 0.4168, 0.7742], ["O", 0.4952, 0.4894, 0.9622], ["O", 0.3279, 0.4669, 0.923], ["Ta", 0.3389, 0.8329, 0.9363], ["O", 0.5166, 0.0171, 0.6369], ["O", 0.7673, 0.8083, 0.6901], ["O", 0.1697, 0.3353, 0.9649], ["Ta", 0.5218, 0.6456, 0.9271], ["O", 0.8691, 0.9442, 0.7724], ["O", 0.9914, 0.9974, 0.9662], ["O", 0.9383, 0.5358, 0.7667], ["O", 0.6464, 0.3344, 0.6336], ["O", 0.625, 0.4965, 0.681], ["Ta", 0.7763, 0.4979, 0.7471], ["O", 0.2049, 0.6925, 0.748], ["O", 0.1661, 0.5137, 0.8033], ["O", 0.8638, 0.5291, 0.7064], ["O", 0.6838, 0.0246, 0.6934], ["O", 0.8224, 0.67, 0.6352], ["O", 0.331, 0.3344, 0.6778], ["O", 0.396, 0.5206, 0.8334], ["Ta", 0.144, 0.6637, 0.7885], ["O", 0.0212, 0.0196, 0.6347], ["O", 0.338, 0.1897, 0.6341], ["O", 0.5097, 0.5874, 0.8867], ["Ga", 0.2521, 0.8849, 0.6739], ["O", 0.2973, 0.3078, 0.7917], ["O", 0.7451, 0.609, 0.8508], ["Ta", 0.8427, 0.1154, 0.7822], ["Ga", 0.9108, 0.6031, 0.8428], ["O", 0.6816, 0.2872, 0.733], ["O", 0.3303, 0.8227, 0.7989], ["Ta", 0.5931, 0.6477, 0.8488], ["O", 0.6538, 0.3246, 0.9662], ["O", 0.7146, 0.1776, 0.7955], ["O", 0.4999, 0.2662, 0.9199], ["O", 0.9065, 0.4344, 0.8482], ["O", 0.98, 0.5041, 0.6371], ["O", 0.1197, 0.703, 0.6842], ["O", 0.4323, 0.1293, 0.802], ["Ga", 0.6807, 0.1325, 0.6597], ["Ta", 0.1486, 0.4699, 0.9367], ["O", 0.0706, 0.0049, 0.8669], ["Ta", 0.6706, 0.2107, 0.9349], ["Ta", 0.8652, 0.8477, 0.9395], ["O", 0.2045, 0.0262, 0.6829], ["O", 0.4846, 0.6559, 0.6804]]}, "definitions": "The barrier for holes is the channel's valence edge less the insulator's, and that for electrons is the insulator's conduction edge less the channel's. By our own rule, the glass's valence edge passes over one filled level for every 20 anions, which in oxides usually puts it 0.2 to 0.7 eV under the highest, and with nitrogen can put it further. Its conduction edge passes over up to as many empty levels that are spread over fewer than ten atoms.", "run_times": ["r²SCAN and HSE06 on the channel's crystal (8 atoms): 8 s on 16 vCPUs (Intel Xeon).", "melt, quench and vibrations of the glass with PET-MAD, 6 runs (96 atoms): 1,334 to 1,470 s each on 4 vCPUs (AMD EPYC).", "r²SCAN relaxation of the glass in the DFT code, 6 runs (96 atoms): 262 to 1,346 s each on 16 vCPUs (Intel Xeon).", "levels of the glass in the DFT code, once with HSE06 and twice with dielectric-dependent PBE0, 6 runs (96 atoms): 199 to 404 s each on 16 vCPUs (AMD EPYC).", "melt and quench of the insulator on the channel with PET-MAD, 10 runs (276 atoms): 1,074 to 2,753 s each on 16 vCPUs (AMD EPYC).", "r²SCAN relaxation of the stack in the DFT code, 10 runs (372 atoms): 170 to 690 s each on 16 vCPUs (AMD EPYC, Intel Xeon)."]}